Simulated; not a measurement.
{"formula": "FeP4", "space_group": "P2_1/c", "property": "the gap and the moments in a hybrid functional", "method": {"name": "a hybrid functional, starting from the crystal as relaxed in r²SCAN", "program": "dft", "settings": {"hybrid": "r2SCANh"}, "run_in": "r²SCANh", "as_run": ["The DFT code calculated the crystal as relaxed in r²SCAN, with no atom moved, in r²SCANh, which has 10% exact exchange at every range, with the rest of exchange and correlation from r²SCAN."], "in_general": "Bands and any moments are made self-consistent in the hybrid from the ground state's magnetic order, with atoms held and without spin–orbit coupling. The less a crystal screens, the more exact exchange it needs. In our tests against 125 nonmagnetic solids' measured gaps, HSE06 was mostly nearer where PBE0 gave under 5 eV, which averaged 0.5 too wide. PBE0 was nearer above. Beyond 6.5 eV both fell short. The DFT code gives the levels and the moments, and our own scripts find the band edges among them.", "caveats": ["If this gap lies between the filled and the empty d levels of Fe, a hybrid may overstate it, since in pyrite HSE06 sets such levels over 1 eV farther apart than GW does (Zhang and Jiang, 2021, Front. Chem. 9, 747972)."]}, "notes": ["The DFT code calculated the crystal as relaxed in r²SCAN, with no atom moved, in r²SCANh, which has 10% exact exchange at every range, with the rest of exchange and correlation from r²SCAN."], "values": {"band_gap_by_r²SCANh_in_eV": 1.98}, "structure": {"cell": {"a": 4.615, "b": 13.641, "c": 6.997, "beta": 101.57}, "sites": [["Fe", "2a", 0, 0, 0], ["Fe", "4e", 0.1426, 0.1695, 0.3812], ["P", "4e", 0.0725, 0.7249, 0.8644], ["P", "4e", 0.1961, 0.5535, 0.2506], ["P", "4e", 0.2636, 0.6129, 0.6953], ["P", "4e", 0.3455, 0.1072, 0.1465], ["P", "4e", 0.3686, 0.056, 0.5706], ["P", "4e", 0.4927, 0.2195, 0.9686]], "relaxed_in": "r²SCAN", "starting_structure": "a calculated one from the Materials Project"}, "notes_on_the_results": {"notes": ["Band gap (r²SCANh): 1.98 eV, indirect, from a point near k = (0.18, 0, −0.43) to a point near k = (0.22, 0, −0.28). At their nearest, the two edges' k-points lie 0.16 Å⁻¹ apart. The least direct gap is 2.01 eV, at a point near k = (0.22, 0, −0.32). If this gap lies between the filled and the empty d levels of Fe, a hybrid may overstate it, since in pyrite HSE06 sets such levels over 1 eV farther apart than GW does (Zhang and Jiang, 2021, Front. Chem. 9, 747972). r²SCAN's own gap is 1.23 eV, and its least direct gap is 1.26 eV. Here k is in the reciprocal axes of the conventional cell."]}, "run_times": {"this_calculation": ["r²SCANh single point with band energies (30 atoms, 36 k-points, bands at 9 k-points): 37 s on 32 vCPUs (AMD EPYC)."]}}